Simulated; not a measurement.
{"reaction": "TiCpEt3 → TiCpEt2 + Et", "what": "Loss of Et from (cyclopentadienyl)triethyltitanium as a radical, in the gas", "ligands": {"Cp": "cyclopentadienyl", "Et": "ethyl"}, "about": "Each species is calculated as one uncharged molecule in vacuum, in its lowest form found, whatever its form in a real solid, liquid or vapour. Molecules are chosen to fill series, and some have never been made.", "series": ["Loss of Et from MCpEt3 as a radical, in the gas", "Loss of X from TiCpX3 as a radical, in the gas", "Loss of Et from TiEt3Z as a radical, in the gas", "Loss of Et from TiEtₙCp₄₋ₙ as a radical, in the gas"], "method": {"program": "The DFT code, in Gaussian basis sets, with all electrons and scalar relativity (X2C).", "structures": "Shapes, conformers and spins were searched with the learned potential OrbMol-v2. The lowest few of each spin were then relaxed in PBE0-D3(BJ), which also gave the harmonic vibrations. That used x2c-TZVPPall on C and H, and the energies' basis on other atoms.", "energies": "Single points on those structures, each with a search for lower electronic states, in x2c-TZVPPall (quadruple zeta from K on) with added diffuse functions, and with no counterpoise correction. Open shells are unrestricted, and so is a singlet where that lowers it. Each species has the spin that is lowest in ωB97M-V, which is the main method. ωB97M(2) is a double hybrid. Its second-order term can fail badly for a partly filled d shell, above all in the first row.", "CCSD(T)": "On restricted Hartree–Fock orbitals, in x2c-TZVPPall, plus MP2's change on going to x2c-QZVPPall with added diffuse functions. Hf to Hg instead have cc-pwCVTZ-PP and cc-pwCVQZ-PP, with core potentials. The valence is correlated, with any shells just under it, and the rest is frozen. It isn't extrapolated to a complete basis.", "thermal_terms": "An ideal gas at 1 bar, of rigid rotors with PBE0-D3(BJ)'s unscaled harmonic vibrations. The entropy of modes under about 100 cm⁻¹ is damped by Grimme's formula. Only one conformer counts, so entropies and free energies of floppy molecules are rough. All the methods share these terms, and the spin–orbit shift.", "charges_and_bond_orders": "Intrinsic charges and spin populations come from the DFT code's own form of intrinsic atomic orbitals, and bond orders are Wiberg–Mayer indices in similar orbitals.", "spin_orbit_coupling": "Only degenerate radicals' first-order lowering is counted, from their PBE0 orbitals, or for a free atom from the DFT code's built-in PBE atom."}, "check_against_measurements": "On 30 measured transition metals' bond enthalpies (nearly all to F, Cl or methyl, and none of them to Zr or Hf), ωB97M-V is off by a mean of 18 kJ/mol (4.8%), and passes the marks that were set beforehand. Its changes between like molecules are 23% off, and 47 of the 49 clear ones have the right sign. The other methods' mean errors are PBE0-D3(BJ) 3.7%, r²SCAN-D4 6.2%, ωB97M(2) 5.3%, CCSD(T) 3.8% on 25. CCSD(T)'s leaves out 1 case with a free Cu atom or opposed spins, withheld by a rule made after this check showed that such values can be far off.", "check_of_the_search": "Of 139 random reactions that were searched again, with 2.5 times the effort and other random starts, 0 of 263 species and 2 of 32 saddles came out over 4 kJ/mol lower. The largest fall in a barrier was 41 kJ/mol (13%). The reaction enthalpies moved by a mean of 0.1 kJ/mol (0.04%). That leaves out 1 whose repeat hadn't ended.", "products_less_reactants": {"enthalpy_at_298_K_kJ_per_mol": {"ωB97M-V": 202.5, "PBE0-D3(BJ)": 196.9, "r²SCAN-D4": 198.7, "ωB97M(2)": 217.5, "CCSD(T)": 222.9}, "agreement": "The 5 values agree on its sign. They span 26 kJ/mol, or 13% of ωB97M-V's.", "its_parts_kJ_per_mol": {"ωB97M-V electronic energy": 215.8, "spin–orbit shift": 0.0, "PBE0-D3(BJ) zero-point energy": -15.2, "heating to 298 K": 1.9}, "PBE0-D3(BJ)_entropy_at_298_K_J_per_mol_K": 185, "ωB97M-V_Gibbs_energy_at_1_bar_kJ_per_mol": {"298 K": 147, "500 K": 108, "700 K": 70}, "D3(BJ)_dispersion's_part_of_PBE0's_value_kJ_per_mol": 17.5}, "the_broken_bond_in_PBE0-D3(BJ)": {"ligand": "Et", "distances_Å": {"Ti–C": 2.094}, "bond_order": 0.81, "relaxed_force_constant_N_per_m": 169, "ligand's_intrinsic_charge_e": -0.35, "ligand's_Bader_charge_e": -0.48, "electronic_energy_to_part_the_unrelaxed_fragments_kJ_per_mol": 281, "their_relaxation_afterwards_kJ_per_mol": {"the rest": -36, "the ligand": -34}}, "ceilings_on_the_rate": {"method": "A rough ceiling, as no path was searched: the equilibrium constant, times the rate at which the two products would rejoin if every collision of hard spheres 5 Å across did so, and at most kT/h. A barrier to rejoining, a change of spin or the need to line up makes the real rate lower, perhaps by powers of ten. It's the forward rate alone, in the high-pressure limit, so a small molecule at a reactor's pressure can be far slower, and a surface far faster. The rates aren't checked against measurements, and an error of 10 kJ/mol changes one 8-fold at 300 °C. The methods share their entropies, whose error can be tenfold too, and isn't in the spread.", "200 °C": {"log10_of_the_rate_per_s": {"ωB97M-V": -2.7, "PBE0-D3(BJ)": -2.0, "r²SCAN-D4": -2.2, "ωB97M(2)": -4.3, "CCSD(T)": -4.9}, "spread_across_methods_in_powers_of_ten": 2.9, "in_ωB97M-V": {"set_by": "the products' parting", "ΔH_kJ_per_mol": 201, "log10_of_the_prefactor_of_exp(−ΔH/RT)_per_s": 19.6}}, "300 °C": {"log10_of_the_rate_per_s": {"ωB97M-V": 1.2, "PBE0-D3(BJ)": 1.7, "r²SCAN-D4": 1.6, "ωB97M(2)": -0.1, "CCSD(T)": -0.6}, "spread_across_methods_in_powers_of_ten": 2.4, "in_ωB97M-V": {"set_by": "the products' parting", "ΔH_kJ_per_mol": 201, "log10_of_the_prefactor_of_exp(−ΔH/RT)_per_s": 19.5}}, "400 °C": {"log10_of_the_rate_per_s": {"ωB97M-V": 4.0, "PBE0-D3(BJ)": 4.4, "r²SCAN-D4": 4.3, "ωB97M(2)": 2.8, "CCSD(T)": 2.4}, "spread_across_methods_in_powers_of_ten": 2.0, "in_ωB97M-V": {"set_by": "the products' parting", "ΔH_kJ_per_mol": 200, "log10_of_the_prefactor_of_exp(−ΔH/RT)_per_s": 19.4}}}, "species": [{"species": "TiCpEt3", "name": "(cyclopentadienyl)triethyltitanium", "formula": "C11H20Ti", "spin": "singlet", "starts_relaxed": {"by the learned potential": 32, "by DFT, until clearly higher": 2}, "in_PBE0-D3(BJ)": {"bonds_to_the_centre": [{"ligand": "Cp", "count": 1, "binds": "by 5 of its 5 possible donor atoms", "distances_Å": {"Ti–C": [2.366, 2.367, 2.369, 2.371, 2.372]}, "sum_of_those_bonds'_orders": 1.14, "ligand's_intrinsic_charge_e": -0.31}, {"ligand": "Et", "count": 2, "distances_Å": {"Ti–C": 2.081}, "bond_order": 0.83, "relaxed_force_constant_N_per_m": 164, "ligand's_intrinsic_charge_e": -0.34}, {"ligand": "Et", "count": 1, "distances_Å": {"Ti–C": 2.094}, "bond_order": 0.81, "relaxed_force_constant_N_per_m": 169, "ligand's_intrinsic_charge_e": -0.35}], "angles_degrees": {"C–Ti–C": [103, 104, 105], "C–Ti–Cp": [114, 115]}, "centre's_charge_e": {"intrinsic": 1.35, "Bader": 1.88}, "dipole_moment_D": 0.48, "highest_filled_level_eV": -6.73, "orbital_gap_eV": 5.59, "zero_point_energy_kJ_per_mol": 723.7, "entropy_at_298_K_J_per_mol_K": 532, "strongest_harmonic_infrared_bands_[cm⁻¹,km/mol]": [[444, 70], [829, 155], [3021, 188], [3078, 86], [3101, 95]], "atoms_Å": "Ti 0.000 0.000 0.000; C -0.152 -0.990 -2.150; C -1.465 -0.734 -1.711; C -1.715 -1.532 -0.577; C -0.551 -2.279 -0.313; C 0.415 -1.946 -1.283; H 0.340 -0.515 -2.984; H -2.146 -0.015 -2.141; H -2.627 -1.550 -0.003; H -0.405 -2.953 0.518; H 1.421 -2.332 -1.331; C 1.998 -1.767 1.796; C 1.721 -0.465 1.072; H 2.108 -2.596 1.093; H 1.183 -2.031 2.475; H 2.913 -1.733 2.396; H 1.672 0.374 1.789; H 2.536 -0.216 0.377; C -1.616 -0.275 2.638; C -1.367 0.641 1.451; H -0.681 -0.592 3.107; H -2.145 -1.185 2.340; H -2.216 0.202 3.420; H -2.306 0.958 0.984; H -0.861 1.562 1.783; C -0.473 2.519 -1.827; C 0.545 1.745 -1.009; H -0.730 1.986 -2.746; H -0.112 3.510 -2.122; H -1.405 2.673 -1.275; H 0.859 2.334 -0.129; H 1.456 1.552 -1.586"}}, {"species": "TiCpEt2", "name": "(cyclopentadienyl)diethyltitanium", "formula": "C9H15Ti", "spin": "doublet", "⟨S²⟩_in_ωB97M-V": 0.756, "starts_relaxed": {"by the learned potential": 32, "by DFT, until clearly higher": 4}, "in_PBE0-D3(BJ)": {"bonds_to_the_centre": [{"ligand": "Cp", "count": 1, "binds": "by 5 of its 5 possible donor atoms", "distances_Å": {"Ti–C": [2.347, 2.351, 2.355, 2.366, 2.369]}, "sum_of_those_bonds'_orders": 1.12, "ligand's_intrinsic_charge_e": -0.41}, {"ligand": "Et", "count": 2, "distances_Å": {"Ti–C": 2.095}, "bond_order": 0.76, "relaxed_force_constant_N_per_m": 166, "ligand's_intrinsic_charge_e": -0.35}], "angles_degrees": {"C–Ti–C": [113], "C–Ti–Cp": [118]}, "centre's_charge_e": {"intrinsic": 1.1, "Bader": 1.6}, "centre's_intrinsic_spin_population": 1.02, "dipole_moment_D": 1.87, "highest_filled_level_eV": -4.59, "orbital_gap_eV": 3.86, "zero_point_energy_kJ_per_mol": 552.7, "entropy_at_298_K_J_per_mol_K": 462, "strongest_harmonic_infrared_bands_[cm⁻¹,km/mol]": [[807, 144], [2554, 44], [2572, 45], [3069, 48], [3172, 34]], "atoms_Å": "Ti 0.000 0.000 0.000; C 0.829 0.442 -2.172; C 1.588 -0.619 -1.646; C 2.289 -0.134 -0.519; C 1.976 1.232 -0.351; C 1.063 1.582 -1.370; H 0.167 0.392 -3.022; H 1.612 -1.630 -2.019; H 2.941 -0.716 0.115; H 2.375 1.892 0.405; H 0.605 2.551 -1.503; C -1.755 1.558 0.756; C -1.900 0.729 -0.497; H -0.734 1.447 1.254; H -1.792 2.633 0.578; H -2.452 1.309 1.557; H -2.125 1.302 -1.391; H -2.610 -0.093 -0.384; C 0.212 -1.287 2.090; C -0.045 -1.951 0.760; H 1.138 -1.605 2.568; H -0.603 -1.370 2.811; H 0.374 -0.161 2.008; H 0.667 -2.728 0.501; H -1.067 -2.324 0.659"}}, {"species": "Et", "name": "ethyl radical", "formula": "C2H5", "smiles": "[CH2]C", "spin": "doublet", "⟨S²⟩_in_ωB97M-V": 0.753}], "run_times": ["search over shapes, conformers and spins, with the learned potential OrbMol-v2, 3 runs (7 to 32 atoms): 14 to 289 s each on 4 vCPUs (AMD EPYC, Intel Xeon).", "PBE0-D3(BJ) relaxations and vibrations, in the DFT code (32 atoms): 346 s on 16 vCPUs (Intel Xeon).", "single points in four functionals, with PBE0's charges and bond orders, in the DFT code (32 atoms): 198 s on 16 vCPUs (AMD EPYC).", "PBE0-D3(BJ) relaxations and vibrations, in the DFT code (25 atoms): 1,294 s on 8 vCPUs (AMD EPYC).", "single points in four functionals, with PBE0's charges and bond orders, in the DFT code (25 atoms): 611 s on 8 vCPUs (AMD EPYC).", "PBE0-D3(BJ) relaxations and vibrations, in the DFT code (7 atoms): 20 s on 4 vCPUs (AMD EPYC).", "single points in four functionals, with PBE0's charges and bond orders, in the DFT code (7 atoms): 19 s on 4 vCPUs (AMD EPYC).", "CCSD(T) in a triple-zeta basis, and MP2 in a quadruple-zeta one, in the DFT code, 2 runs (25 to 32 atoms): 82 to 129 s each on one H200.", "CCSD(T) in a triple-zeta basis, and MP2 in a quadruple-zeta one, in the DFT code (7 atoms): 9 s on 4 vCPUs (AMD EPYC).", "PBE0-D3(BJ) single points of the two unrelaxed fragments, in the DFT code (25 atoms): 24 s on 8 vCPUs (AMD EPYC)."]}